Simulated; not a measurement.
{"formula": "BaTe", "space_group": "Fm-3m", "property": "surface energy and band edges", "of": {"face": "(2 1 0)", "termination": "half a plane of BaTe, with BaTe at 1.57 Å beneath it as cut"}, "method": {"name": "r²SCAN+rVV10 on a slab, with HSE06 for the band edges that are marked so", "program": "dft", "known_error": "In our tests on ten faces, ionisation energies were on average 0.4 eV off in HSE06 and 0.8 in r²SCAN, and up to 1.1 and 1.7 too low (MgO), and seven faces' affinities 0.3 and 0.4 eV off on average, and up to 0.9 and 1.2; the surface energy is untested."}, "notes": ["The band edges are the crystal's own, and leave out the face's states in the gap.", "The cut leaves half of one plane on each side, and a face that ends in a whole plane can have very different values.", "The cut breaks 10.9 Ba–Te (3.51 Å) bonds per nm², for the two new faces together.", "The slab is bare and stoichiometric. A learned potential (PET-OMat) chose its cut and starting positions, from which r²SCAN+rVV10 relaxed it, with its middle held. A reconstruction may have been missed.", "The remaining notes are on the crystal's structure and ground state.", "The gap in r²SCAN+rVV10 is typically 20 to 30% too narrow, by our tests.", "With spin–orbit coupling a gap in r²SCAN+rVV10 is usually too narrow, so it needn't be nearer the real one than the gap without."], "structure": {"cell": {"a": 7.016}, "sites": [["Ba", "4a", 0, 0, 0], ["Te", "4b", 0.5, 0.5, 0.5]], "relaxed_in": "r²SCAN+rVV10", "starting_structure": "a measured one from the Crystallography Open Database", "slab": {"atoms": 56, "thickness_A": 22.0, "surface_cell": {"a": 7.02, "b": 15.69, "gamma": 90.0}}}, "values": {"surface_energy_J_per_m2": 0.57, "ionisation_energy_eV": 4.59, "electron_affinity_eV": 2.68, "ionisation_energy_hse06_eV": 4.81, "electron_affinity_hse06_eV": 2.5, "gap_at_face_eV": 1.66, "filled_surface_states_above_valence_top_eV": 0.25, "tensile_surface_stress_averaged_over_directions_N_per_m": 0.4, "outer_atoms_move_out_from_slab_middle_A": {"Ba": -0.12, "Te": 0.01}}, "measured": ["Measured on BaTe (cubic, Fm-3m): electron affinity 1.43 eV (298 K).", "Measured on BaTe (cubic, Fm-3m): ionisation energy 4.8 eV (298 K, photoelectric threshold)."], "ground_state": {"method": "r²SCAN+rVV10", "program": "dft", "energy_above_hull_meV_per_atom": 0, "magnetic_order": "none"}, "notes_on_the_results": {"notes": ["The values leave out spin–orbit coupling, which takes the crystal's gap from 1.91 to 1.65 eV, and can move both band edges.", "Another cut of this face gives 0.56 J/m²."]}, "run_times": {"this_property": ["The learned potential PET-OMat, first guess at the structure, which DFT may not use (2 atoms): 8 s on 4 vCPUs (Intel Xeon).", "The learned potential PET-OMat, screening and relaxations of candidate slabs, 3 runs (at most 128 atoms): from 23 s (1 face) to 40 s (8 faces) on 16 vCPUs (AMD EPYC), summing to 91 s.", "r²SCAN+rVV10 relaxation in a fixed cell, 2 runs (16 k-points, cell with vacuum): 19 s (8 atoms, 5 steps) and 22 s (12 atoms, 4 steps) on 4 vCPUs (AMD EPYC).", "r²SCAN+rVV10 relaxation in a fixed cell, 8 runs (cell with vacuum): from 10 s (12 atoms, 12 k-points, 4 steps) to 87 s (56 atoms, 6 k-points, 5 steps) on 16 vCPUs (AMD EPYC), summing to 4.3 min.", "r²SCAN+rVV10 single point, 14 runs: from 6 s (2 atoms, 175 k-points) to 35 s (20 atoms, 9 k-points, cell with vacuum) on 4 vCPUs (AMD EPYC), summing to 3.5 min.", "r²SCAN+rVV10 single point, 6 runs (cell with vacuum): from 14 s (24 atoms, 9 k-points) to 47 s (56 atoms, 6 k-points) on 16 vCPUs (AMD EPYC), summing to 2.5 min.", "r²SCAN+rVV10 single point with band energies, 5 runs (cell with vacuum): from 12 s (12 atoms, 25 k-points, bands at 17 k-points) to 2.2 min (56 atoms, 6 k-points, bands at 14 k-points) on 16 vCPUs (AMD EPYC), summing to 4.2 min.", "r²SCAN+rVV10 single point with band energies (2 atoms, 5×5×5 k-mesh, bands at 1 k-point): 5 s on 4 vCPUs (AMD EPYC).", "HSE06 single point with band energies (2 atoms, 5×5×5 k-mesh, bands at 1 k-point): 4 s on 16 vCPUs (AMD EPYC).", "HSE06 single point, 5 runs (cell with vacuum): from 13 s (8 atoms, 9 k-points) to 75 s (40 atoms, 2 k-points) on 16 vCPUs (AMD EPYC), summing to 3.2 min.", "Together these used 4.5 vCPU-hours.", "These runs were for 5 cuts of its faces together."]}}